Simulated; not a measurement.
{"formula": "LiSr3As2H", "space_group": "Pnma", "property": "infrared spectrum", "method": {"name": "r²SCAN, from the harmonic vibrations at Γ and the Born charges", "program": "dft", "known_error": "In our tests of r²SCAN on 200 measured infrared and Raman lines of 41 crystals, half of the frequencies were within 1.6% and nine in ten within 7%, soft ones worst, but no intensity was compared with a measurement."}, "notes": ["By symmetry, the optical modes are 14Ag + 7B1g + 14B2g + 7B3g, seen in Raman spectra alone; 13B1u + 6B2u + 13B3u, seen in infrared spectra alone; and 7Au, seen in neither.", "Only a few kinds of bond are examined in naming a mode's motion, so it may also stretch others.", "The lines are at their harmonic, transverse frequencies. Stability away from Γ wasn't calculated. Intensities are areas, averaged over directions and for a mole of the formula as it's written. A relative one has the largest as 100, and is null where symmetry forbids the line. Brackets give the direction of the field that is absorbed. Only the main shares of the kinetic energy are given.", "The remaining notes are on the crystal's structure and ground state.", "The gap in r²SCAN is typically 20 to 30% too narrow, by our tests."], "caution": "Some of these results are doubtful; see the notes after them.", "structure": {"cell": {"a": 12.055, "b": 4.473, "c": 12.619}, "sites": [["Li", "4c", 0.1349, 0.25, 0.1431], ["Sr", "4c", 0.0624, 0.25, 0.3787], ["Sr", "4c", 0.2055, 0.25, 0.702], ["Sr", "4c", 0.3687, 0.25, 0.4399], ["As", "4c", 0.3127, 0.25, 0.0153], ["As", "4c", 0.4751, 0.25, 0.6759], ["H", "4c", 0.2385, 0.25, 0.2763]], "relaxed_in": "r²SCAN", "starting_structure": "a calculated one from the Materials Project"}, "values": {"infrared_active_lines": 32, "strongest_line_cm-1": 847, "its_intensity_km_per_mol": 1341, "total_intensity_km_per_mol": 6214, "highest_polar_longitudinal_frequency_cm-1": 918, "lines": [{"frequency_cm-1": 58, "symmetry": "Au", "relative_intensity": null, "raman_active": false, "kinetic_energy": "Sr 72%, As 28%"}, {"frequency_cm-1": 62, "symmetry": "Ag", "relative_intensity": null, "raman_active": true, "kinetic_energy": "Sr 84%"}, {"frequency_cm-1": 62, "symmetry": "B1u (∥ c)", "relative_intensity": 0, "raman_active": false, "kinetic_energy": "Sr 71%, As 27%"}, {"frequency_cm-1": 62, "symmetry": "B3u (∥ a)", "relative_intensity": 0, "raman_active": false, "kinetic_energy": "Sr 76%, As 23%"}, {"frequency_cm-1": 66, "symmetry": "B3g", "relative_intensity": null, "raman_active": true, "kinetic_energy": "Sr 65%, As 34%"}, {"frequency_cm-1": 68, "symmetry": "B2g", "relative_intensity": null, "raman_active": true, "kinetic_energy": "Sr 64%, As 36%"}, {"frequency_cm-1": 71, "symmetry": "Ag", "relative_intensity": null, "raman_active": true, "kinetic_energy": "Sr 75%, As 23%"}, {"frequency_cm-1": 72, "symmetry": "Au", "relative_intensity": null, "raman_active": false, "kinetic_energy": "Sr 76%, As 23%"}, {"frequency_cm-1": 73, "symmetry": "B2u (∥ b)", "relative_intensity": 0, "raman_active": false, "kinetic_energy": "Sr 89%"}, {"frequency_cm-1": 73, "symmetry": "B1g", "relative_intensity": null, "raman_active": true, "kinetic_energy": "Sr 79%, As 20%"}, {"frequency_cm-1": 83, "symmetry": "B3u (∥ a)", "relative_intensity": 0, "raman_active": false, "kinetic_energy": "Sr 80%, As 17%"}, {"frequency_cm-1": 84, "symmetry": "B1g", "relative_intensity": null, "raman_active": true, "kinetic_energy": "Sr 56%, As 42%"}, {"frequency_cm-1": 85, "symmetry": "B1u (∥ c)", "relative_intensity": 0, "raman_active": false, "kinetic_energy": "Sr 82%, As 17%"}, {"frequency_cm-1": 85, "symmetry": "B3g", "relative_intensity": null, "raman_active": true, "kinetic_energy": "Sr 99%"}, {"frequency_cm-1": 86, "symmetry": "Ag", "relative_intensity": null, "raman_active": true, "kinetic_energy": "Sr 54%, As 46%"}, {"frequency_cm-1": 89, "symmetry": "B2g", "relative_intensity": null, "raman_active": true, "kinetic_energy": "Sr 90%"}, {"frequency_cm-1": 93, "symmetry": "B1g", "relative_intensity": null, "raman_active": true, "kinetic_energy": "Sr 90%"}, {"frequency_cm-1": 94, "symmetry": "Au", "relative_intensity": null, "raman_active": false, "kinetic_energy": "Sr 85%"}, {"frequency_cm-1": 96, "symmetry": "B3u (∥ a)", "relative_intensity": 1, "raman_active": false, "kinetic_energy": "Sr 61%, As 39%"}, {"frequency_cm-1": 98, "symmetry": "B3g", "relative_intensity": null, "raman_active": true, "kinetic_energy": "Sr 56%, As 43%"}, {"frequency_cm-1": 102, "symmetry": "B2g", "relative_intensity": null, "raman_active": true, "kinetic_energy": "Sr 82%, As 16%"}, {"frequency_cm-1": 103, "symmetry": "B1u (∥ c)", "relative_intensity": 7, "raman_active": false, "kinetic_energy": "Sr 83%, As 16%"}, {"frequency_cm-1": 105, "symmetry": "Ag", "relative_intensity": null, "raman_active": true, "kinetic_energy": "As 61%, Sr 38%"}, {"frequency_cm-1": 106, "symmetry": "B2g", "relative_intensity": null, "raman_active": true, "kinetic_energy": "As 63%, Sr 35%"}, {"frequency_cm-1": 109, "symmetry": "B2u (∥ b)", "relative_intensity": 4, "raman_active": false, "kinetic_energy": "Sr 94%"}, {"frequency_cm-1": 110, "symmetry": "B2g", "relative_intensity": null, "raman_active": true, "kinetic_energy": "Sr 64%, As 34%"}, {"frequency_cm-1": 113, "symmetry": "B3u (∥ a)", "relative_intensity": 0, "raman_active": false, "kinetic_energy": "As 60%, Sr 40%"}, {"frequency_cm-1": 114, "symmetry": "B1u (∥ c)", "relative_intensity": 2, "raman_active": false, "kinetic_energy": "As 54%, Sr 46%"}, {"frequency_cm-1": 117, "symmetry": "Ag", "relative_intensity": null, "raman_active": true, "kinetic_energy": "Sr 51%, As 47%"}, {"frequency_cm-1": 119, "symmetry": "B1g", "relative_intensity": null, "raman_active": true, "kinetic_energy": "As 74%, Sr 26%"}, {"frequency_cm-1": 120, "symmetry": "B3g", "relative_intensity": null, "raman_active": true, "kinetic_energy": "As 60%, Sr 39%"}, {"frequency_cm-1": 120, "symmetry": "B2u (∥ b)", "relative_intensity": 0, "raman_active": false, "kinetic_energy": "As 85%"}, {"frequency_cm-1": 120, "symmetry": "B1u (∥ c)", "relative_intensity": 9, "raman_active": false, "kinetic_energy": "As 61%, Sr 38%"}, {"frequency_cm-1": 120, "symmetry": "Au", "relative_intensity": null, "raman_active": false, "kinetic_energy": "As 81%, Sr 19%"}, {"frequency_cm-1": 121, "symmetry": "B3u (∥ a)", "relative_intensity": 0, "raman_active": false, "kinetic_energy": "Sr 66%, As 33%"}, {"frequency_cm-1": 123, "symmetry": "Ag", "relative_intensity": null, "raman_active": true, "kinetic_energy": "Sr 55%, As 45%"}, {"frequency_cm-1": 127, "symmetry": "B3u (∥ a)", "relative_intensity": 16, "raman_active": false, "kinetic_energy": "As 57%, Sr 42%"}, {"frequency_cm-1": 127, "symmetry": "B1u (∥ c)", "relative_intensity": 7, "raman_active": false, "kinetic_energy": "Sr 53%, As 46%"}, {"frequency_cm-1": 129, "symmetry": "B2u (∥ b)", "relative_intensity": 25, "raman_active": false, "kinetic_energy": "As 62%, Sr 38%"}, {"frequency_cm-1": 131, "symmetry": "B3g", "relative_intensity": null, "raman_active": true, "kinetic_energy": "As 61%, Sr 39%"}, {"frequency_cm-1": 131, "symmetry": "B2g", "relative_intensity": null, "raman_active": true, "kinetic_energy": "Sr 66%, As 34%"}, {"frequency_cm-1": 131, "symmetry": "Au", "relative_intensity": null, "raman_active": false, "kinetic_energy": "As 53%, Sr 47%"}, {"frequency_cm-1": 132, "symmetry": "B1g", "relative_intensity": null, "raman_active": true, "kinetic_energy": "As 53%, Sr 47%"}, {"frequency_cm-1": 133, "symmetry": "B1u (∥ c)", "relative_intensity": 6, "raman_active": false, "kinetic_energy": "As 69%, Sr 31%"}, {"frequency_cm-1": 134, "symmetry": "Ag", "relative_intensity": null, "raman_active": true, "kinetic_energy": "Sr 77%, As 21%"}, {"frequency_cm-1": 136, "symmetry": "B2g", "relative_intensity": null, "raman_active": true, "kinetic_energy": "Sr 65%, As 35%"}, {"frequency_cm-1": 138, "symmetry": "Ag", "relative_intensity": null, "raman_active": true, "kinetic_energy": "Sr 86%"}, {"frequency_cm-1": 144, "symmetry": "B2g", "relative_intensity": null, "raman_active": true, "kinetic_energy": "As 70%, Sr 29%"}, {"frequency_cm-1": 149, "symmetry": "B3u (∥ a)", "relative_intensity": 10, "raman_active": false, "kinetic_energy": "Sr 61%, As 39%"}, {"frequency_cm-1": 150, "symmetry": "Ag", "relative_intensity": null, "raman_active": true, "kinetic_energy": "As 76%, Sr 24%"}, {"frequency_cm-1": 158, "symmetry": "Ag", "relative_intensity": null, "raman_active": true, "kinetic_energy": "As 52%, Sr 48%"}, {"frequency_cm-1": 158, "symmetry": "B3u (∥ a)", "relative_intensity": 0, "raman_active": false, "kinetic_energy": "Sr 61%, As 37%"}, {"frequency_cm-1": 160, "symmetry": "B1u (∥ c)", "relative_intensity": 0, "raman_active": false, "kinetic_energy": "Sr 89%"}, {"frequency_cm-1": 161, "symmetry": "B2g", "relative_intensity": null, "raman_active": true, "kinetic_energy": "Sr 58%, As 41%"}, {"frequency_cm-1": 166, "symmetry": "B2g", "relative_intensity": null, "raman_active": true, "kinetic_energy": "As 59%, Sr 40%"}, {"frequency_cm-1": 167, "symmetry": "B3u (∥ a)", "relative_intensity": 0, "raman_active": false, "kinetic_energy": "As 55%, Sr 44%"}, {"frequency_cm-1": 177, "symmetry": "B1u (∥ c)", "relative_intensity": 0, "raman_active": false, "kinetic_energy": "As 60%, Sr 39%"}, {"frequency_cm-1": 304, "symmetry": "B3u (∥ a)", "relative_intensity": 2, "raman_active": false, "kinetic_energy": "Li 95%"}, {"frequency_cm-1": 305, "symmetry": "B1u (∥ c)", "relative_intensity": 4, "raman_active": false, "kinetic_energy": "Li 95%"}, {"frequency_cm-1": 306, "symmetry": "Ag", "relative_intensity": null, "raman_active": true, "kinetic_energy": "Li 94%"}, {"frequency_cm-1": 308, "symmetry": "B2g", "relative_intensity": null, "raman_active": true, "kinetic_energy": "Li 95%"}, {"frequency_cm-1": 356, "symmetry": "B1u (∥ c)", "relative_intensity": 2, "raman_active": false, "kinetic_energy": "Li 96%", "motion": "stretches Li–As"}, {"frequency_cm-1": 357, "symmetry": "B3u (∥ a)", "relative_intensity": 6, "raman_active": false, "kinetic_energy": "Li 95%", "motion": "stretches Li–As"}, {"frequency_cm-1": 358, "symmetry": "Ag", "relative_intensity": null, "raman_active": true, "kinetic_energy": "Li 95%", "motion": "stretches Li–As"}, {"frequency_cm-1": 359, "symmetry": "B2g", "relative_intensity": null, "raman_active": true, "kinetic_energy": "Li 94%", "motion": "stretches Li–As"}, {"frequency_cm-1": 387, "symmetry": "Au", "relative_intensity": null, "raman_active": false, "kinetic_energy": "Li 97%", "motion": "stretches Li–As"}, {"frequency_cm-1": 388, "symmetry": "B3g", "relative_intensity": null, "raman_active": true, "kinetic_energy": "Li 96%", "motion": "stretches Li–As"}, {"frequency_cm-1": 388, "symmetry": "B2u (∥ b)", "relative_intensity": 7, "raman_active": false, "kinetic_energy": "Li 97%", "motion": "stretches Li–As"}, {"frequency_cm-1": 388, "symmetry": "B1g", "relative_intensity": null, "raman_active": true, "kinetic_energy": "Li 96%", "motion": "stretches Li–As"}, {"frequency_cm-1": 722, "symmetry": "Ag", "relative_intensity": null, "raman_active": true, "kinetic_energy": "H 99%", "motion": "stretches Sr–H"}, {"frequency_cm-1": 730, "symmetry": "B3u (∥ a)", "relative_intensity": 71, "raman_active": false, "kinetic_energy": "H 99%", "motion": "stretches Sr–H"}, {"frequency_cm-1": 747, "symmetry": "B1u (∥ c)", "relative_intensity": 86, "raman_active": false, "kinetic_energy": "H 99%", "motion": "stretches Sr–H"}, {"frequency_cm-1": 772, "symmetry": "B2g", "relative_intensity": null, "raman_active": true, "kinetic_energy": "H 99%", "motion": "stretches Sr–H"}, {"frequency_cm-1": 847, "symmetry": "B2u (∥ b)", "relative_intensity": 100, "raman_active": false, "kinetic_energy": "H 99%", "motion": "stretches Sr–H"}, {"frequency_cm-1": 849, "symmetry": "B3g", "relative_intensity": null, "raman_active": true, "kinetic_energy": "H 99%", "motion": "stretches Sr–H"}, {"frequency_cm-1": 850, "symmetry": "B1g", "relative_intensity": null, "raman_active": true, "kinetic_energy": "H 99%", "motion": "stretches Sr–H"}, {"frequency_cm-1": 850, "symmetry": "Au", "relative_intensity": null, "raman_active": false, "kinetic_energy": "H 99%", "motion": "stretches Sr–H"}, {"frequency_cm-1": 878, "symmetry": "Ag", "relative_intensity": null, "raman_active": true, "kinetic_energy": "H 100%", "motion": "stretches Sr–H"}, {"frequency_cm-1": 881, "symmetry": "B1u (∥ c)", "relative_intensity": 61, "raman_active": false, "kinetic_energy": "H 99%", "motion": "stretches Sr–H"}, {"frequency_cm-1": 905, "symmetry": "B3u (∥ a)", "relative_intensity": 35, "raman_active": false, "kinetic_energy": "H 99%", "motion": "stretches Sr–H"}, {"frequency_cm-1": 918, "symmetry": "B2g", "relative_intensity": null, "raman_active": true, "kinetic_energy": "H 99%", "motion": "stretches Sr–H"}]}, "ground_state": {"method": "r²SCAN", "program": "dft", "energy_above_hull_meV_per_atom": 0, "magnetic_order": "none"}, "notes_on_the_results": {"notes": ["The second strongest line, at 747 cm⁻¹, is 86% as strong as the strongest, so a small error could make them change places.", "The Born charges, as means over directions and each element's atoms, are 0.81 for Li, 2.20 for Sr, −3.08 for As and −1.26 for H."]}, "run_times": {"this_property": ["r²SCAN DFPT Γ-point phonons, permittivity and Born charges with their ground state (28 atoms, 24 k-points, further k-points of its own for the field's response): 4.3 min on 16 vCPUs (Intel Xeon)."]}}